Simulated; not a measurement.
{"fragment": "MoF6", "formula": "MoF6", "covered_by": "H*, 9 in the cell, or 7.3 a nm²", "face": "tetragonal MoSi₂(112)", "about": "Part of a network of reactions for the thermal atomic layer deposition of MoSi2 on itself. The slab was cut from the crystal at rev-vdW-DF2's lattice (a = 3.215, c = 7.867 Å), and is 8.3 Å thick, with its lowest 57% of atoms held and Si outermost. In rev-vdW-DF2 it had the lowest surface energy of 19 endings of 9 low-index faces that aren't polar, each in its smallest cell, at chemical potentials midway between those of the film's equilibria with its two neighbouring solids. In rev-vdW-DF2's tests of this slab with Cl, CO and an adatom, a finer k-mesh than the energies' moved an energy of adsorption by up to 0.02 eV (1.8%), a wider cell (where the site was the same) by 0.03 eV (2.3%), and more held layers by 0.09 eV (7.4%), where the percentages are of those energies' mean size. Its outer atoms shift off their symmetric places, in patterns that lie within 0.02 eV a cell of one another. The film is taken to be this form of the crystal, though it may grow in another, or be amorphous.", "method": "Plane-wave PAW DFT in our DFT code. rev-vdW-DF2 made the structures and vibrations, from starts that learned potentials proposed, and r²SCAN+rVV10, optB88-vdW and RPBE are single points on those structures. optB88-vdW is close kin to rev-vdW-DF2, so their agreement shows little. RPBE has no dispersion, so it binds large fragments too weakly, to the slab and to each other. A star marks what is adsorbed. Energies are electronic, with no zero-point energy unless they say so. PET-MAD ran with D3 dispersion. The slab is Mo24Si60, with its lowest 48 atoms held, in a cell of 1.24 nm² by 27.5 Å, with a dipole correction. Its k-mesh is 2×2 shifted for structures and 3×3 for energies, which are extrapolated from a Gaussian smearing of 0.2 eV. Each energy had a search for lower electronic states. rev-vdW-DF2's also tested for a magnet, and the other methods have spin only where it found one. In a bond or a structure the slab's atoms are marked (s) and the layer's (l), and z is from the slab's highest atom under the layer alone. Atoms count as bonded within 1.22 times the sum of their covalent radii plus 0.1 Å, and hollows of different stacking aren't told apart. Wavenumbers are with the slab held still, so by the reduced mass the stretch of a bond to one of its atoms is too low, by up to about half where that atom is much the lighter. The layer is held still too, so the stretch of a heavy atom's bond to one of its light atoms can be several times too low. The layer's copies are spectators, and whatever the equation names is added to them. Every structure has that same count, which stay whole on the slab but are arranged anew, and its energy is taken against the layer alone, as its own search arranged it, which needn't be the lowest way. What is added can squeeze the spectators into the rest of a small cell, which can cost more than on a wide face at this coverage. Only a metal atom that is added, bare or in a complex, may bond to spectators, and not if one of its ligands is their like. Any other bond to one counts as another species, and so as another step. Whether such a layer would form, or last at a process's temperature, isn't tested here.", "the_layer_alone_in_rev-vdW-DF2": {"copies_by_their_bonds": {"H to 1 Si": 6, "H to 1 Mo and 1 Si": 3}}, "known_errors": ["Against 9 binding energies of H, O and small molecules on Ru, Rh and Ir, derived from measurements, the mean absolute error was 0.33 eV (29% of the mean size) in rev-vdW-DF2, 0.49 (43%) in r²SCAN+rVV10, 0.33 (29%) in optB88-vdW and 0.29 (25%) in RPBE. In rev-vdW-DF2, all of them were too strong. RPBE's error is mostly that of NH₃ and two alkanes, which it binds too weakly or not at all. In rev-vdW-DF2, 7 differences between them of over 0.2 eV (0.61 on average) were 25% off, and 100% had the right sign. So rev-vdW-DF2 missed our pass mark (0.2 eV and 25%, with differences under 50% off and 85% right in sign). Trends between faces are barely tested. No measured case had a halogen, a precursor or a large ligand, or was on Mo or a compound.", "In all 26 whole reactions that were checked against tabulated enthalpies (of metal halides, carbonyls and RuO₄), all four methods put the way from the gaseous precursor to the film too far uphill, by a mean 1.6 to 1.9 eV a molecule (47% to 57% of the mean size). Their spread doesn't show this error, and how it's shared among the steps is unknown.", "That check is of clean faces. Among spectators only two values were checked, water's binding among O on Ru and CO's barrier to burning among O on Rh (with 0.44 of a layer, against the measured 0.5), and the mean absolute error was 0.18 eV (20% of the mean size) in rev-vdW-DF2, 0.33 (37%) in r²SCAN+rVV10, 0.18 (21%) in optB88-vdW and 0.27 (30%) in RPBE. These are too few for a pass.", "A lower arrangement may exist. A fragment that is no step's reactant has seldom had such a start.", "Of 161 random states and tops on covered faces, a search twice as long from another seed found one lower by over 0.1 eV for 29 (18%), by 1.12 eV at most, and only a higher one for 25. It found one for 1 of the 2 that had none.", "In 14 random cases with no spin in the narrower cells, VASP's r²SCAN+rVV10 gave the saddles' heights over their two ends within 0.008 eV of this program's on average (1.0% of their mean size), and 0.04 eV at worst."], "search": "The learned potential PET-MAD relaxed 56 starts, and then 32 changes to the lowest. The starts brought the free molecule down onto the layer or into a hole in it, or took its poses from the clean face, so a lower form may lie behind a barrier. Another learned potential relaxed the lowest again. DFT relaxed 7 of the proposed structures. The given state is from one that was taken from the path of a step.", "reaction": "MoF6(g) → MoF6*", "its_energy_eV": {"covered": {"rev-vdW-DF2": -2.05, "r²SCAN+rVV10": -2.78, "optB88-vdW": -2.18, "RPBE": -1.31, "range": "1.47 eV, 71% of their mean size (0.73 eV without RPBE)", "signs": "agree"}, "clean": {"rev-vdW-DF2": -2.46, "r²SCAN+rVV10": -3.16, "optB88-vdW": -2.69, "RPBE": -1.92}}, "rise_from_the_clean_face_eV": {"rev-vdW-DF2": 0.42, "r²SCAN+rVV10": 0.37, "optB88-vdW": 0.51, "RPBE": 0.61, "range": "0.24 eV, 50% of their mean size (0.14 eV without RPBE)", "signs": "agree"}, "in_rev-vdW-DF2": {"bonded": "F to 1 Si (×2)", "bonded_on_the_clean_face": "F to 1 Si (×2)", "bonds_to_the_slab_Å": {"F3–Si(s)": [1.69], "F5–Si(s)": [1.69]}, "own_bonds_Å": {"Mo1–F2": 1.86, "Mo1–F3": 2.38, "Mo1–F4": 1.86, "Mo1–F5": 2.36, "Mo1–F6": 1.87, "Mo1–F7": 1.87}, "bader_charge_e": -1.59, "bader_charges_e": {"Mo1": 2.46, "F2": -0.56, "F3": -0.86, "F4": -0.56, "F5": -0.85, "F6": -0.61, "F7": -0.6}, "work_function_eV": {"the_layer_alone": 4.85, "with_it": 5.57}, "moment_of_the_cell_μB": 1.74, "to_the_nearest_spectators_Å": ["F5–H(l) 2.27", "F3–H(l) 2.30", "F3–H(l) 2.82"], "structure_Å": "Mo1 0.00 0.00 2.91; F2 -0.89 0.99 4.20; F3 1.33 -1.44 1.56; F4 1.00 -0.92 4.17; F5 -1.42 1.37 1.61; F6 1.22 1.21 2.16; F7 -1.28 -1.25 2.35; Si(s) 1.70 -1.58 -0.08; Si(s) -1.39 1.54 -0.08; H(l) -0.40 3.05 0.44; H(l) 2.94 -0.26 0.43; H(l) -0.37 -3.37 0.41"}, "doubts": ["Some of these results are doubtful; see the notes after them."], "notes_on_the_results": {"doubts": ["In MoF6* one Mo–F bond is 2.38 Å, against another's 1.86, so that ligand has nearly left.", "In MoF6* one Mo–F bond is 2.36 Å, against another's 1.86, so that ligand has nearly left.", "In MoF6* on the clean face one Mo–F bond is 2.40 Å, against another's 1.86, so that ligand has nearly left."]}, "run_times": ["a search for a fragment's layers with the learned potential PET-MAD (113 atoms): 2,880 s on 16 vCPUs (AMD EPYC).", "anneals by molecular dynamics, and relaxations with a learned potential, and not DFT (93 atoms): 134 s on one shared H100.", "relaxations with a learned potential, and not DFT, 2 runs (93 to 100 atoms): 2 s each on one shared H100.", "rev-vdW-DF2 relaxation of a slab in our DFT code, 12 runs (93 to 100 atoms): 46 to 664 s each on 16 vCPUs (AMD EPYC, Intel Xeon).", "rev-vdW-DF2 single point on a slab in our DFT code, with a search for lower electronic states, 4 runs (93 to 100 atoms): 30 to 370 s each on 16 vCPUs (AMD EPYC, Intel Xeon).", "a search for a fragment's poses with the learned potential PET-MAD (91 atoms): 348 s on 16 vCPUs (AMD EPYC).", "a search for a fragment's poses among spectators with the learned potential PET-MAD (100 atoms): 367 s on 16 vCPUs (Intel Xeon).", "r²SCAN+rVV10 single point on a slab in our DFT code, with a search for lower electronic states, 2 runs (93 to 100 atoms): 132 to 512 s each on 16 vCPUs (AMD EPYC).", "optB88-vdW single point on a slab in our DFT code, with a search for lower electronic states, 2 runs (93 to 100 atoms): 60 to 193 s each on 16 vCPUs (AMD EPYC).", "RPBE single point on a slab in our DFT code, with a search for lower electronic states, 2 runs (93 to 100 atoms): 64 to 179 s each on 16 vCPUs (AMD EPYC, Intel Xeon).", "rev-vdW-DF2 force constants of an adsorbate by finite differences in our DFT code, 2 runs (100 atoms): 234 to 1,115 s each on 16 vCPUs (AMD EPYC)."]}